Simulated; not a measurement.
{"formula": "CsPaH2Br8", "space_group": "P-1", "property": "Bader charges", "method": {"name": "r²SCAN+rVV10, with Bader's analysis of the density", "program": "our DFT code", "known_error": "In our tests on over 100 crystals, our DFT code's and VASP's mean charges of an element differed by 0.01 e in the median, and by about 0.3 e at most, in perchlorates, where our DFT code's match a calculation with all the electrons."}, "notes": ["Sites are numbered by element in the order of the structure's list, and are given only where an element's atoms differ by 0.05 e or more.", "A Bader charge is not an oxidation state: in a salt it's usually smaller, and in an alloy it also counts how the atoms share the space.", "Our own script averages the atoms' charges, and gives any maximum of the density on a bond between two like atoms of a non-metal or metalloid to those atoms.", "The values leave out spin–orbit coupling.", "The remaining notes are on the crystal's structure and ground state.", "Few compounds of Pa have been made, so a missing competing phase is likelier than usual.", "Where empty 5f levels set the gap, that in r²SCAN+rVV10 can be far narrower than a hybrid functional's, and we haven't tested it against measurement.", "With spin–orbit coupling a gap in r²SCAN+rVV10 is usually too narrow, so it needn't be nearer the real one than the gap without."], "caution": "The crystal's structure or ground state is in some doubt; see the notes after the results.", "structure": {"cell": {"a": 6.835, "b": 6.716, "c": 9.487, "alpha": 91.53, "beta": 61.3, "gamma": 81.43}, "sites": [["Cs", "1a", 0, 0, 0], ["Pa", "1b", 0, 0, 0.5], ["H", "2i", 0.444, 0.3956, 0.7264], ["Br", "2i", -0.0004, 0.3223, 0.6757], ["Br", "2i", 0.3215, 0.7766, 0.5525], ["Br", "2i", 0.3264, 0.1108, 0.2255], ["Br", "2i", 0.3223, 0.4511, 0.8987]], "relaxed_in": "r²SCAN+rVV10", "starting_structure": "a calculated one from the Alexandria database"}, "values": {"mean_charges_e": {"Cs": 0.87, "Pa": 2.43, "H": 0.18, "Br": -0.46}, "charges_of_unlike_sites_e": {"Br1": -0.53, "Br2": -0.55, "Br3": -0.55, "Br4": -0.21}, "mean_basin_volumes_Å3": {"Cs": 39.2, "Pa": 18.8, "H": 5.4, "Br": 38.2}}, "ground_state": {"method": "r²SCAN+rVV10", "program": "our DFT code", "energy_above_hull_meV_per_atom": 8, "magnetic_order": "none"}, "notes_on_the_results": {"notes": ["The remaining notes are on the crystal's structure and ground state.", "The crystal's relaxation moved far from the starting structure.", "The crystal's strongest bonds, judged by their lengths, formed chains before its relaxation, and now form a three-dimensional network."]}, "run_times": {"this_property": ["Our DFT code, r²SCAN+rVV10 single point with Bader charges (12 atoms, 120 k-points): 21 s on 16 vCPUs (Intel Xeon)."]}}